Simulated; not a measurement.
{"formula": "BaCa(CO3)2", "space_group": "P321", "property": "large polarons", "method": {"name": "r²SCAN, by Fröhlich's model and Feynman's solution of it, from the band masses, the Born charges and the vibrations at Γ", "program": "dft", "known_error": "In our tests on six simple semiconductors and halides, the electrons' coupling lay within 20% of the value that follows from measurements in five (listed by Devreese, arXiv:cond-mat/0004497) and was half of it in CuCl (whose measured phonon we took from memory), and holes, edges of d or f bands and compounds of Pb, Bi or Po weren't tested."}, "notes": ["Masses are in electron masses, at the polar phonons' energy from each band edge, and α is the Fröhlich coupling. The model leaves out short-range forces, which can trap a carrier whatever its α.", "The remaining notes are on the crystal's structure and ground state.", "The gap in r²SCAN is typically 20 to 30% too narrow, by our tests."], "structure": {"cell": {"a": 8.69, "c": 6.125}, "sites": [["Ba", "3e", 0.3122, 0, 0], ["Ca", "3f", 0.6387, 0, 0.5], ["C", "2c", 0, 0, 0.2656], ["C", "2d", "1/3", "2/3", 0.1833], ["C", "2d", "1/3", "2/3", 0.6439], ["O", "6g", 0.0051, 0.8547, 0.2593], ["O", "6g", 0.1791, 0.6539, 0.1807], ["O", "6g", 0.1902, 0.5139, 0.6401]], "relaxed_in": "r²SCAN", "starting_structure": "a measured one from the Crystallography Open Database"}, "values": {"electron_frohlich_coupling": 4.34, "electron_polaron_binding_meV": 226, "electron_polaron_mass_m_e": 3.1, "hole_frohlich_coupling": 8.6, "hole_polaron_binding_meV": null, "hole_polaron_mass_m_e": null, "mean_longitudinal_polar_phonon_meV": 49}, "ground_state": {"method": "r²SCAN", "program": "dft", "energy_above_hull_meV_per_atom": 0, "magnetic_order": "none"}, "notes_on_the_results": {"notes": ["ε∞ is 2.69 and ε₀ is 7.58, and 1/ε∞ − 1/ε₀, as a mean over directions, is 0.240. The longitudinal polar modes that screen most lie between 35 and 189 meV. One mean stands for them only roughly.", "Electrons, at Γ: the conductivity mass is 1.1, and α uses ⟨√m⟩² = 1.1. Summed over the polar modes, α is 4.34, and with a mean phonon of 49 meV the length √(ħ/2mω) is 8.6 Å. The polaron is bound by 226 meV, and its mass is 3.1.", "Holes, at A: the conductivity mass is 3.0, and α uses ⟨√m⟩² = 3.8. Summed over the polar modes, α is 8.60, and with a mean phonon of 47 meV the length √(ħ/2mω) is 4.6 Å. The polaron is bound by 501 meV, and its mass is 860. With the band's anisotropy, the coupling is taken to add to the polaron's mass as α = 12.05 would in a round band. By direction and band, the masses run from about 1.9 to 40 or more, so one mass stands for them only roughly. The polaron's binding and mass count as no value, since so strongly coupled a carrier may well trap itself and hop, which a large polaron's model doesn't describe."]}, "run_times": {"this_property": ["r²SCAN DFPT Γ-point phonons, permittivity and Born charges with their ground state (30 atoms, 36 k-points, further k-points of its own for the field's response): 93 s on 16 vCPUs (AMD EPYC).", "r²SCAN single point with band energies, 2 runs (30 atoms, 36 k-points, bands at 56 k-points): 27 to 29 s each on 16 vCPUs (AMD EPYC).", "Together these used 40 vCPU-minutes."]}}